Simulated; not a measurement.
{"formula": "MgIn2Te4", "space_group": "I-4", "property": "orbital make-up of the electronic states", "method": {"name": "r²SCAN+rVV10, with Löwdin's projections of the states", "program": "our DFT code", "known_error": "In our tests on 61 crystals, our DFT code and VASP agreed within 0.05 eV on a centre and 1 point on a share nine times in ten, but another choice of orbitals often changes a share by 10 to 60% of itself, and typically moves a centre by 0.1 eV, or by 0.3 for an early metal's d and 0.7 for a metal's p."}, "notes": ["Our DFT code projects the states on free atoms' orbitals, made orthogonal by Löwdin's method, and our own script averages over energy, so counts and shares are approximate.", "A shell's centre is the mean energy of the middle 80% of its filled states, over all its element's atoms, and its marks are the means around their 10% and 90% points. Its count includes its share of the bonds, so a formally empty shell has one too.", "Energies are from the valence-band top, and states are counted down to −17 eV. A shell may have gaps between its marks, so its centre is a mean and needn't be a level. Weight in a distant band can pull a mark far out, and the centre too.", "The shares of the highest filled and the lowest empty state are means over any states that are degenerate with them. Those within 0.3 eV can differ, since a flatter band nearby can outweigh that state.", "The rest of the states lies in shells that aren't named, such as most elements' outer s, or in no orbital, as between the atoms. Most metals' empty p shells aren't projected on, so their neighbours' counts and shares take in part of that weight.", "These states are calculated without spin–orbit coupling, which would split In 5p and Te 5p.", "The remaining notes are on the crystal's structure and ground state.", "The gap in r²SCAN+rVV10 is typically 20 to 30% too narrow, by our tests.", "With spin–orbit coupling a gap in r²SCAN+rVV10 is usually too narrow, so it needn't be nearer the real one than the gap without."], "structure": {"cell": {"a": 6.28, "c": 12.486}, "sites": [["Mg", "2a", 0, 0, 0], ["In", "2b", 0, 0, 0.5], ["In", "2c", 0, 0.5, 0.25], ["Te", "8g", 0.2273, 0.273, 0.6359]], "relaxed_in": "r²SCAN+rVV10", "starting_structure": "a calculated one from the Materials Project"}, "values": {"filled_shells": {"In 5s": {"electrons_per_atom": 1.1, "centre_eV": -5.74, "lower_mark_eV": -10.9, "upper_mark_eV": -3.8}, "In 5p": {"electrons_per_atom": 1.8, "centre_eV": null, "lower_mark_eV": null, "upper_mark_eV": -1.2}, "Te 5s": {"electrons_per_atom": 1.8, "centre_eV": -10.51, "lower_mark_eV": -11.2, "upper_mark_eV": -7.4}, "Te 5p": {"electrons_per_atom": 4.6, "centre_eV": -1.88, "lower_mark_eV": -4.3, "upper_mark_eV": -0.5}}, "shares_within_0.3_eV_of_the_valence_band_top_percent": {"Te 5p": 93, "In 5p": 3, "Te 5s": 2, "the rest": 2}, "shares_within_0.3_eV_of_the_conduction_band_bottom_percent": {"Te 5p": 44, "In 5s": 38, "Te 5s": 5, "In 5p": 5, "the rest": 9}, "shares_of_the_highest_filled_state_percent": {"Te 5p": 95, "In 5p": 2, "Te 5s": 1, "the rest": 2}, "shares_of_the_lowest_empty_state_percent": {"In 5s": 37, "Te 5p": 34, "Te 5s": 16, "the rest": 13}}, "ground_state": {"method": "r²SCAN+rVV10", "program": "our DFT code", "energy_above_hull_meV_per_atom": 0, "magnetic_order": "none"}, "notes_on_the_results": {"notes": ["Part of In 5p lies far down, among the s bands, which pull its lower mark down to −10.6 eV, and can pull its centre too, which comes out at −4.13 eV, so neither is given as a value."]}, "run_times": {"this_property": ["Our DFT code, r²SCAN+rVV10 single point with density of states (7 atoms, 5×5×5 k-mesh, 10×10×10 k-mesh for the density of states): 26 s on 16 vCPUs (AMD EPYC)."]}}